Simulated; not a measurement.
{"formula": "Ti4Ru5Ga", "space_group": "P4/mmm", "property": "orbital make-up of the electronic states", "method": {"name": "r²SCAN, with Löwdin's projections of the states", "program": "our DFT code", "known_error": "In our tests on 61 crystals, our DFT code and VASP agreed within 0.05 eV on a centre and 1 point on a share nine times in ten, but another choice of orbitals often changes a share by 10 to 60% of itself, and typically moves a centre by 0.1 eV, or by 0.3 for an early metal's d and 0.7 for a metal's p."}, "notes": ["Our DFT code projects the states on free atoms' orbitals, made orthogonal by Löwdin's method, and our own script averages over energy, so counts and shares are approximate.", "A shell's centre is the mean energy of the middle 80% of its filled states, over all its element's atoms, and its marks are the means around their 10% and 90% points. Its count includes its share of the bonds, so a formally empty shell has one too.", "Energies are from the Fermi level, and states are counted down to −12 eV, or −17 for Ti 3d, Ga 4s and Ga 4p. A shell may have gaps between its marks, so its centre is a mean and needn't be a level. Weight in a distant band can pull a mark far out, and the centre too.", "Densities of states are of both spins, and are converged to about 5%, except beside narrow peaks and in dips. Those at the Fermi level are averaged over about 0.1 eV, so beside a steep edge they take in its tail.", "The rest of the states lies in shells that aren't named, such as most elements' outer s, or in no orbital, as between the atoms. Most metals' empty p shells aren't projected on, so their neighbours' counts and shares take in part of that weight."], "values": {"filled_shells": {"Ti 3d": {"electrons_per_atom": 2.7, "centre_eV": -2.49, "lower_mark_eV": -4.3, "upper_mark_eV": -0.8}, "Ru 4d": {"electrons_per_atom": 7.4, "centre_eV": -2.63, "lower_mark_eV": -4.3, "upper_mark_eV": -1.0}, "Ga 4s": {"electrons_per_atom": 1.0, "centre_eV": -7.39, "lower_mark_eV": -9.4, "upper_mark_eV": -3.1}, "Ga 4p": {"electrons_per_atom": 2.2, "centre_eV": -3.75, "lower_mark_eV": -7.1, "upper_mark_eV": -1.0}}, "states_at_the_fermi_level_per_eV_per_atom": 0.21, "mean_states_per_eV_per_atom_in_ranges_from_the_fermi_level": {"−1.5 to 0 eV": 0.82, "−0.3 to 0 eV": 0.28, "0 to 0.3 eV": 0.21, "0 to 1.5 eV": 0.68}, "shares_at_the_fermi_level_percent": {"Ru 4d": 33, "Ti 3d": 32, "Ga 4p": 7, "the rest": 28}, "states_at_the_fermi_level_per_eV_per_atom_of_its_element": {"Ti 3d": 0.17, "Ru 4d": 0.14, "Ga 4s": 0.005, "Ga 4p": 0.15}}, "structure": {"cell": {"a": 3.064, "c": 15.16}, "sites": [["Ti", "2g", 0, 0, 0.1022], ["Ti", "2g", 0, 0, 0.3064], ["Ru", "1c", 0.5, 0.5, 0], ["Ru", "2h", 0.5, 0.5, 0.2009], ["Ru", "2h", 0.5, 0.5, 0.4012], ["Ga", "1b", 0, 0, 0.5]], "relaxed_in": "r²SCAN", "starting_structure": "a calculated one from the Open Quantum Materials Database"}, "ground_state": {"method": "r²SCAN", "program": "our DFT code", "energy_above_hull_meV_per_atom": 12, "magnetic_order": "none"}, "notes_on_the_results": {"notes": ["Within 1.5 eV of the Fermi level the density of states, per eV and atom and averaged over about 0.1 eV, is highest (2.10) at +1.35 eV. Within 1.5 eV of the Fermi level it is lowest (0.17) at +0.35 eV."]}, "run_times": {"this_property": ["Our DFT code, r²SCAN single point with density of states (10 atoms, 432 k-points, 2,205-point k-mesh for the density of states): 17 s on 16 vCPUs (AMD EPYC)."]}}